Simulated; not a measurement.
{"formula": "PdAuGa2", "space_group": "P2_1/m", "property": "orbital make-up of the electronic states", "method": {"name": "r²SCAN, with Löwdin's projections of the states", "program": "our DFT code", "known_error": "In our tests on 61 crystals, our DFT code and VASP agreed within 0.05 eV on a centre and 1 point on a share nine times in ten, but another choice of orbitals often changes a share by 10 to 60% of itself, and typically moves a centre by 0.1 eV, or by 0.3 for an early metal's d and 0.7 for a metal's p."}, "notes": ["Our DFT code projects the states on free atoms' orbitals, made orthogonal by Löwdin's method, and our own script averages over energy, so counts and shares are approximate.", "A shell's centre is the mean energy of the middle 80% of its filled states, over all its element's atoms, and its marks are the means around their 10% and 90% points. Its count includes its share of the bonds, so a formally empty shell has one too.", "Energies are from the Fermi level, and states are counted down to −12 eV, or −17 for Ga 4s and Ga 4p. A shell may have gaps between its marks, so its centre is a mean and needn't be a level. Weight in a distant band can pull a mark far out, and the centre too.", "Densities of states are of both spins, and are converged to about 5%, except beside narrow peaks and in dips. Those at the Fermi level are averaged over about 0.1 eV, so beside a steep edge they take in its tail.", "The rest of the states lies in shells that aren't named, such as most elements' outer s, or in no orbital, as between the atoms. Most metals' empty p shells aren't projected on, so their neighbours' counts and shares take in part of that weight.", "These states are calculated without spin–orbit coupling, which would split Au 5d."], "values": {"filled_shells": {"Pd 4d": {"electrons_per_atom": 9.3, "centre_eV": -3.33, "lower_mark_eV": -5.4, "upper_mark_eV": -1.8}, "Au 5d": {"electrons_per_atom": 9.6, "centre_eV": -5.24, "lower_mark_eV": -6.7, "upper_mark_eV": -3.2}, "Ga 4s": {"electrons_per_atom": 1.2, "centre_eV": -6.46, "lower_mark_eV": -10.0, "upper_mark_eV": -1.2}, "Ga 4p": {"electrons_per_atom": 2.1, "centre_eV": -4.29, "lower_mark_eV": -8.7, "upper_mark_eV": -0.7}}, "states_at_the_fermi_level_per_eV_per_atom": 0.28, "mean_states_per_eV_per_atom_in_ranges_from_the_fermi_level": {"−1.5 to 0 eV": 0.36, "−0.3 to 0 eV": 0.31, "0 to 0.3 eV": 0.29, "0 to 1.5 eV": 0.25}, "shares_at_the_fermi_level_percent": {"Ga 4p": 47, "Pd 4d": 18, "Ga 4s": 16, "Au 5d": 8, "the rest": 12}, "states_at_the_fermi_level_per_eV_per_atom_of_its_element": {"Pd 4d": 0.2, "Au 5d": 0.084, "Ga 4s": 0.089, "Ga 4p": 0.26}}, "structure": {"cell": {"a": 4.45, "b": 4.888, "c": 5.877, "beta": 90.72}, "sites": [["Pd", "2e", 0.1248, 0.25, 0.3726], ["Au", "2e", 0.1284, 0.25, 0.8714], ["Ga", "2e", 0.6136, 0.25, 0.1354], ["Ga", "2e", 0.6248, 0.25, 0.6128]], "relaxed_in": "r²SCAN", "starting_structure": "a calculated one from the Alexandria database"}, "ground_state": {"method": "r²SCAN", "program": "our DFT code", "energy_above_hull_meV_per_atom": 102, "magnetic_order": "none"}, "notes_on_the_results": {"notes": ["Within 1.5 eV of the Fermi level the density of states, per eV and atom and averaged over about 0.1 eV, is highest (0.43) at −0.45 eV. Within 1.5 eV of the Fermi level it is lowest (0.20) at +1.00 eV."]}, "run_times": {"this_property": ["Our DFT code, r²SCAN single point with density of states (8 atoms, 336 k-points, 2,310-point k-mesh for the density of states): 54 s on 16 vCPUs (Intel Xeon)."]}}